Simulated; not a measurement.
{"formula": "Li5ReO6", "space_group": "C2/m", "property": "point defect", "of": {"defect": "Mo on Re's site"}, "method": {"name": "HSE06 supercell at one k-point, with the atoms held where r²SCAN left them after a search in PBEsol, and corrected for its size", "program": "VASP 6.6.1, with our DFT code for the band gap and the permittivities, and pydefect 0.10.1 for the correction"}, "notes": ["Charges from +3 to −1 were calculated, in a supercell of 96 atoms whose images lie 10.0 Å apart. There, at one mean-value k-point, away from Γ, VASP relaxed 18 defect structures with PBEsol, and then, with r²SCAN, the best at each charge that the defect held. A relaxation stops, often at its first step in the second functional, once it is predicted to gain under 4 meV more in the first or 8 meV in the second, and that gain is counted. One that runs out of steps may have up to 50 meV left. The size correction (after Kumagai and Oba) uses a static permittivity of 18 to 25 by axis.", "Where Mo has a partly filled d or f shell, its levels are less sure, since its structures and spins come from semilocal functionals, and a hybrid too can misplace such a shell.", "This Mo has no valence electron left to give once the defect's charge is −1, so at +1 and +3 the further holes are on the host's atoms. Only the nearest neighbours are listed, so longer bonds may be left out.", "The remaining notes are on the crystal's structure and ground state.", "The gap in r²SCAN is typically 20 to 30% too narrow, by our tests."], "caution": "Some of these results are doubtful; see the notes after them.", "structure": {"cell": {"a": 5.029, "b": 8.676, "c": 4.997, "beta": 110.03}, "sites": [["Li", "2a", 0, 0, 0], ["Li", "4g", 0, 0.3233, 0], ["Li", "4h", 0, 0.1663, 0.5], ["Re", "2d", 0, 0.5, 0.5], ["O", "4i", 0.2717, 0, 0.7266], ["O", "8j", 0.2304, 0.3468, 0.734]], "relaxed_in": "r²SCAN", "starting_structure": "a measured one from the Crystallography Open Database"}, "values": {"host_band_gap_eV": 3.6, "stable_charges": [3, 1, -1], "transition_levels": [{"charges": "+3/+1", "above_valence_band_eV": null, "below_conduction_band_eV": null}, {"charges": "+1/-1", "above_valence_band_eV": null, "below_conduction_band_eV": null}]}, "ground_state": {"method": "r²SCAN", "program": "our DFT code", "energy_above_hull_meV_per_atom": 0, "magnetic_order": "none"}, "notes_on_the_results": {"notes": ["VASP then ran HSE06 on five of the defect's structures and on the perfect cell, with the atoms held. Those are the states that were stable in r²SCAN or might become so, with any other spin that lay lowest in PBEsol but that neither of the two could hold, and the hybrid hasn't tested any other charge. The valence-band top is the perfect cell's highest level, moved by r²SCAN's step from its k-point to the true top, and the gap of 3.6 eV is HSE06's by our DFT code. These values leave out spin–orbit coupling, which narrows the ground state's gap by 0.08 eV.", "As the Fermi level rises through the gap, the defect's charge goes from +3 to +1, then −1.", "At a charge of −1, it has 6 O at 1.92 Å, where Re had 6 O at 1.88 Å. At a charge of +1, it has 6 O at 1.79 to 2.08 Å, where Re had 6 O at 1.88 Å, and lies 0.4 Å off the site, and two O have formed a bond of 1.53 Å. At a charge of +3, it has 4 O at 1.76 to 1.83 Å, where Re had 6 O at 1.88 Å (of which 2 O are now 2.22 to 2.52 Å away), and lies 0.4 Å off the site, and one O atom has moved 1.5 Å off its site, and two O have formed a bond of 1.46 Å.", "At a charge of +3, HSE06 leaves a force of 0.9 eV/Å, net of any in the perfect cell, on an atom, so that state might gain up to some tenths of an eV by relaxing.", "In the study in r²SCAN, the last hole at a charge of +3 is bound hardly more deeply, if at all, than one that traps itself in the perfect crystal, which gains 0.87 eV with its self-interaction avoided. So it may belong or pass to the host, and that charge may not be stable. HSE06 often makes so wide a gap too narrow, by a few tenths of an eV or, in the widest, by over 2 eV, so levels may lie further from one edge or both than is given, and one just inside the true gap may be missed.", "At least one of VASP's SCFs in the hybrid diverged. Our script discards such an SCF and tries again, with gentler mixing or else by direct minimisation (ALGO = All), which the inputs here may not show. A retry can fail too, or end in an electronic state that isn't the lowest.", "With two or more holes, this defect may have a lower structure than the search found, since two O atoms can then bond, and not every pair was tried. So the values that this is likeliest to change aren't given, and the others are for the structures that were found."], "on_the_method": {"known_error": "Only two deep acceptors' levels were checked, which were 0.06 and 0.13 eV deeper than measured."}}, "run_times": {"this_property": ["Our DFT code, r²SCAN single point (12 atoms, 100 k-points): 5 s on 4 vCPUs (AMD EPYC).", "Our DFT code, HSE06 single point with band energies (12 atoms, 100 k-points, bands at 6 k-points): 57 s on 16 vCPUs (Intel Xeon).", "Our DFT code, r²SCAN single point with band energies (12 atoms, 6×6×6 k-mesh, bands at 4 k-points): 5 s on 4 vCPUs (AMD EPYC).", "Our DFT code, r²SCAN DFPT Γ-point phonons, permittivity and Born charges with their ground state (12 atoms, 135 k-points, further k-points of its own for the field's response): 17 s on 16 vCPUs (AMD EPYC).", "pydefect, finite-size charge corrections, 23 runs: 2 to 3 s each on 4 vCPUs, summing to 56 s.", "Its runs, timed or not, include those on the perfect crystal, and the semilocal search for the defect's structures."]}}